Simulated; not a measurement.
{"formula": "TlAgHgCl5", "space_group": "C2/c", "property": "electric field gradients and quadrupole couplings", "method": {"name": "r²SCAN+rVV10", "program": "dft", "known_error": "These runs use the DFT code's usual PAW data, as the ground state did."}, "notes": ["The gradients are for atoms at rest. Vzz is the tensor's principal value of largest size. A coupling is the size of eQVzz/h, for the isotope's tabulated quadrupole moment Q (Stone, IAEA, INDC(NDS)-0833, 2021). A site's number counts its element's sites in the structure's order.", "Spin–orbit coupling is left out, which can move the gradients at and beside Tl and Hg. In our tests it moved some heavy elements' by next to nothing, and Bi's in Bi₂Se₃ by over half.", "We haven't compared a gradient at Tl and Hg with measurement, so the known error doesn't cover it.", "The gradients are those of the magnetic state, whose order, uneven filling of the orbitals or slight distortion can give a site a gradient or an asymmetry that the structure's symmetry forbids. Where it makes a site's atoms differ, the largest is given. An NQR line leaves out the hyperfine field of that order, which would split it.", "The remaining notes are on the crystal's structure and ground state.", "Without a U, r²SCAN+rVV10 can turn an insulating oxide or halide with moments into a metal.", "r²SCAN+rVV10 can give a metal moments that are too large, or that the real one lacks, and can choose the wrong order."], "caution": "The crystal's structure or ground state is in some doubt; see the notes after the results.", "structure": {"cell": {"a": 7.981, "b": 12.804, "c": 9.278, "beta": 109.43}, "sites": [["Tl", "4e", 0, 0.3229, 0.25], ["Ag", "4a", 0, 0, 0], ["Hg", "4e", 0, 0.662, 0.25], ["Cl", "4e", 0, 0.0664, 0.25], ["Cl", "8f", 0.0855, 0.2167, 0.5794], ["Cl", "8f", 0.1825, 0.4655, 0.9512]], "relaxed_in": "r²SCAN+rVV10", "starting_structure": "a calculated one from the Alexandria database"}, "values": {"sites": {"Tl": {"Vzz_1e21_V_per_m2": -7.67, "asymmetry": 0.76}, "Ag": {"Vzz_1e21_V_per_m2": -7.67, "asymmetry": 0.65}, "Hg": {"Vzz_1e21_V_per_m2": 22.4, "asymmetry": 0.16, "Vzz_axis": "at 74° to its shortest bond (to Cl)", "isotope": "201Hg", "quadrupole_coupling_size_MHz": 210, "highest_NQR_line_MHz": 105}, "Cl1": {"Vzz_1e21_V_per_m2": 22.9, "asymmetry": 0.35, "isotope": "35Cl", "quadrupole_coupling_size_MHz": 45.2, "highest_NQR_line_MHz": 23.0}, "Cl2": {"Vzz_1e21_V_per_m2": 14.8, "asymmetry": 0.15, "isotope": "35Cl", "quadrupole_coupling_size_MHz": 29.2, "highest_NQR_line_MHz": 14.7}, "Cl3": {"Vzz_1e21_V_per_m2": 15.5, "asymmetry": 0.64, "isotope": "35Cl", "quadrupole_coupling_size_MHz": 30.5, "highest_NQR_line_MHz": 16.3}}}, "ground_state": {"method": "r²SCAN+rVV10", "program": "dft", "energy_above_hull_meV_per_atom": 84, "magnetic_order": "antiferromagnetic", "kind_of_order_is_decided_in_this_method": false}, "notes_on_the_results": {"notes": ["At Tl, Ag, Cl1, Cl2 and Cl3, a coarser mesh of k-points may change the gradient by up to a quarter, or by 0.04 × 10²¹ V/m² where it is small.", "The remaining notes are on the crystal's structure and ground state.", "The magnetic order is undecided, since the lowest states are too close to rank with confidence."]}, "run_times": {"this_property": ["r²SCAN+rVV10 single point with electric field gradients (16 atoms, 480 k-points, spin-polarised): 98 s on 16 vCPUs (AMD EPYC).", "r²SCAN+rVV10 single point with electric field gradients on a coarser k-mesh as a check (16 atoms, 245 k-points, spin-polarised): 78 s on 16 vCPUs (Intel Xeon).", "Together these used 47 vCPU-minutes."]}}